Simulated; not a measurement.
{"fragment": "NH3", "formula": "H3N", "covered_by": "PF3*, 3 in the cell, or 2.9 a nm²", "face": "Ru(0001)", "about": "Part of a network of reactions for the thermal atomic layer deposition of Ru on itself. The slab was cut from the crystal at rev-vdW-DF2's lattice (a = 2.711, c = 4.276 Å), and is 6.4 Å thick, with its lowest 50% of atoms held. In rev-vdW-DF2's tests of this slab with Cl, CO and an adatom, a finer k-mesh than the energies' moved an energy of adsorption by up to 0.01 eV (0.5%), a wider cell (where the site was the same) by 0.01 eV (0.6%), and more held layers by 0.07 eV (3.3%), where the percentages are of those energies' mean size.", "method": "Plane-wave PAW DFT in our DFT code. rev-vdW-DF2 made the structures and vibrations, from starts that learned potentials proposed, and r²SCAN+rVV10, optB88-vdW and RPBE are single points on those structures. optB88-vdW is close kin to rev-vdW-DF2, so their agreement shows little. RPBE has no dispersion, so it binds large fragments too weakly, to the slab and to each other. A star marks what is adsorbed. Energies are electronic, with no zero-point energy unless they say so. PET-MAD ran with D3 dispersion. The slab is Ru64, with its lowest 32 atoms held, in a cell of 1.02 nm² by 22.5 Å, with a dipole correction. Its k-mesh is 2×2 shifted for structures and 3×3 shifted for energies, which are extrapolated from a Gaussian smearing of 0.2 eV. Each energy had a search for lower electronic states. rev-vdW-DF2's also tested for a magnet, and the other methods have spin only where it found one. In a bond or a structure the slab's atoms are marked (s) and the layer's (l), and z is from the slab's highest atom under the layer alone. Atoms count as bonded within 1.22 times the sum of their covalent radii plus 0.1 Å, and hollows of different stacking aren't told apart. Wavenumbers are with the slab held still, so by the reduced mass the stretch of a bond to one of its atoms is too low, by up to about half where that atom is much the lighter. The layer is held still too, so the stretch of a heavy atom's bond to one of its light atoms can be several times too low. The layer's copies are spectators, and whatever the equation names is added to them. Every structure has that same count, which stay whole on the slab but are arranged anew, and its energy is taken against the layer alone, as its own search arranged it, which needn't be the lowest way. What is added can squeeze the spectators into the rest of a small cell, which can cost more than on a wide face at this coverage. Only a metal atom that is added, bare or in a complex, may bond to spectators, and not if one of its ligands is their like. Any other bond to one counts as another species, and so as another step. Whether such a layer would form, or last at a process's temperature, isn't tested here.", "the_layer_alone_in_rev-vdW-DF2": {"copies_by_their_bonds": {"P to 1 Ru": 3}}, "known_errors": ["Against 9 binding energies of H, O and small molecules on Ru, Rh and Ir, derived from measurements, the mean absolute error was 0.33 eV (29% of the mean size) in rev-vdW-DF2, 0.49 (43%) in r²SCAN+rVV10, 0.33 (29%) in optB88-vdW and 0.29 (25%) in RPBE. In rev-vdW-DF2, all of them were too strong. RPBE's error is mostly that of NH₃ and two alkanes, which it binds too weakly or not at all. In rev-vdW-DF2, 7 differences between them of over 0.2 eV (0.61 on average) were 25% off, and 100% had the right sign. So rev-vdW-DF2 missed our pass mark (0.2 eV and 25%, with differences under 50% off and 85% right in sign). Trends between faces are barely tested. No measured case had a halogen, a precursor or a large ligand, or was on Mo or a compound.", "That check is of clean faces. Among spectators only two values were checked, water's binding among O on Ru and CO's barrier to burning among O on Rh (with 0.44 of a layer, against the measured 0.5), and the mean absolute error was 0.18 eV (20% of the mean size) in rev-vdW-DF2, 0.33 (37%) in r²SCAN+rVV10, 0.18 (21%) in optB88-vdW and 0.27 (30%) in RPBE. These are too few for a pass.", "A lower arrangement may exist. A fragment that is no step's reactant has seldom had such a start.", "Of 161 random states and tops on covered faces, a search twice as long from another seed found one lower by over 0.1 eV for 29 (18%), by 1.12 eV at most, and only a higher one for 25. It found one for 1 of the 2 that had none.", "In 14 random cases with no spin in the narrower cells, VASP's r²SCAN+rVV10 gave the saddles' heights over their two ends within 0.008 eV of this program's on average (1.0% of their mean size), and 0.04 eV at worst."], "search": "The learned potential PET-MAD relaxed 72 starts, and then 32 changes to the lowest. Another learned potential relaxed the lowest again. DFT relaxed 3 of the proposed structures.", "reaction": "NH3(g) → NH3*", "its_energy_eV": {"covered": {"rev-vdW-DF2": -1.37, "r²SCAN+rVV10": -1.47, "optB88-vdW": -1.38, "RPBE": -0.8, "range": "0.67 eV, 53% of their mean size (0.10 eV without RPBE)", "signs": "agree"}, "clean": {"rev-vdW-DF2": -1.19, "r²SCAN+rVV10": -1.3, "optB88-vdW": -1.17, "RPBE": -0.64}}, "rise_from_the_clean_face_eV": {"rev-vdW-DF2": -0.18, "r²SCAN+rVV10": -0.16, "optB88-vdW": -0.21, "RPBE": -0.16, "range": "0.05 eV, 28% of their mean size (0.05 eV without RPBE)", "signs": "agree"}, "in_rev-vdW-DF2": {"bonded": "N to 1 Ru", "bonded_on_the_clean_face": "N to 1 Ru", "bonds_to_the_slab_Å": {"N1–Ru(s)": [2.2]}, "own_bonds_Å": {"N1–H2": 1.03, "N1–H3": 1.03, "N1–H4": 1.03}, "bader_charge_e": 0.18, "bader_charges_e": {"N1": -1.01, "H2": 0.41, "H3": 0.39, "H4": 0.4}, "work_function_eV": {"the_layer_alone": 5.68, "with_it": 5.15}, "wavenumbers_cm-1": "79 122 137 346 599 625 1192 1582 1586 3313 3419 3427", "to_the_nearest_spectators_Å": ["H2–F(l) 2.31", "H4–F(l) 2.63", "H3–F(l) 3.09"], "structure_Å": "N1 0.00 0.00 2.16; H2 0.91 -0.29 2.53; H3 -0.71 -0.66 2.51; H4 -0.23 0.93 2.53; Ru(s) 0.00 0.03 -0.05; F(l) 2.89 -1.39 2.96; F(l) -2.65 1.85 2.94; F(l) -1.98 -3.43 2.98"}, "run_times": ["a search for a fragment's layers with the learned potential PET-MAD (96 atoms): 1,696 s on 16 vCPUs (AMD EPYC).", "anneals by molecular dynamics, and relaxations with a learned potential, and not DFT (76 atoms): 89 s on one shared H100.", "relaxations with a learned potential, and not DFT, 2 runs (76 to 80 atoms): 1 to 2 s each on one shared H100.", "rev-vdW-DF2 relaxation of a slab in our DFT code, 7 runs (76 to 80 atoms): 71 to 336 s each on 16 vCPUs (AMD EPYC, Intel Xeon).", "rev-vdW-DF2 single point on a slab in our DFT code, with a search for lower electronic states, 3 runs (76 to 80 atoms): 54 to 504 s each on 16 vCPUs (AMD EPYC, Intel Xeon).", "a search for a fragment's poses with the learned potential PET-MAD (68 atoms): 71 s on 16 vCPUs (AMD EPYC).", "a search for a fragment's poses among spectators with the learned potential PET-MAD (80 atoms): 378 s on 16 vCPUs (Intel Xeon).", "r²SCAN+rVV10 single point on a slab in our DFT code, with a search for lower electronic states, 2 runs (76 to 80 atoms): 114 to 126 s each on 16 vCPUs (AMD EPYC).", "optB88-vdW single point on a slab in our DFT code, with a search for lower electronic states, 2 runs (76 to 80 atoms): 39 to 47 s each on 16 vCPUs (AMD EPYC).", "RPBE single point on a slab in our DFT code, with a search for lower electronic states, 2 runs (76 to 80 atoms): 32 to 55 s each on 16 vCPUs (AMD EPYC).", "rev-vdW-DF2 force constants of an adsorbate by finite differences in our DFT code (80 atoms): 315 s on 16 vCPUs (AMD EPYC)."]}